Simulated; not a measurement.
{"formula": "Zr5Rh", "space_group": "Cmmm", "property": "relaxed structure and formation energy", "method": {"name": "r²SCAN", "program": "dft", "known_error": "On alloys and other crystals with few anions or none in our tests, it missed measured formation enthalpies by 0.05 eV per atom and volumes by 1.5% on average. Its competing phases and elements may have used any of our builds. Put on one zero, their energies agreed within 0.13 meV per atom in nine of ten, but about one magnetic run in fifty ended in another state."}, "notes": ["A learned potential took the relaxation's first steps, and DFT finished it. No distortion of lower symmetry was looked for, except any that an order of spins or orbitals brings, so the crystal may be unstable against one.", "The hull is built from a list of measured and predicted phases of these elements, in the same method. Most of those were relaxed by a learned potential and then loosely by DFT, which in a few left the potential's cell as it was.", "In our tests the cohesive energies of 22 transition metals missed by 0.4 eV per atom on average, and a compound carries its elements' errors in proportion.", "The states at the Fermi level are averaged over about 0.1 eV.", "A label such as Zr1 counts that element's sites, in the structure's order.", "The formation energy is relative to ω-Zr (lower in r²SCAN than its usual form) and fcc Rh."], "values": {"formation_energy_eV_per_atom": -0.247, "energy_above_hull_meV_per_atom": 48, "cohesive_energy_eV_per_atom": 5.9, "band_gap_eV": 0.0, "states_at_fermi_level_per_eV_per_atom": 1.2, "unenhanced_sommerfeld_coefficient_mJ_per_K2_per_mol_of_atoms": 2.83, "density_g_per_cm3": 7.28, "volume_Å3_per_atom": 21.26, "magnetic_order": "none", "dimensions_of_bonding": 3, "is_polar": false, "nearest_neighbours_Å": {"Zr–Rh": 2.74, "Zr–Zr": 3.06}, "neighbours": {"Zr1": "4 Rh at 3.01 Å and 10 Zr (4 at 3.18, 4 at 3.29 and 2 at 3.39 Å)", "Zr2": "2 Rh at 2.74 Å (77° apart) and 10 Zr at 3.06 to 3.39 Å [distorted anticuboctahedron]", "Zr3": "12 Zr at 3.06 to 3.39 Å", "Rh": "8 Zr (4 at 2.74 and 4 at 3.01 Å)"}, "shortest_distances_of_other_pairs_Å": {"Rh–Rh": 3.39}, "lowest_mixture_of_other_formulas": [{"formula": "Zr7Rh3", "space_group": "P6_3mc", "share_of_atoms": 0.556, "formation_energy_eV_per_atom": -0.532, "structure_is_from": "Alexandria"}, {"formula": "Zr", "share_of_atoms": 0.444}], "energy_above_that_mixture_meV_per_atom": 48}, "structure": {"cell": {"a": 4.982, "b": 15.089, "c": 3.394}, "sites": [["Zr", "2a", 0, 0, 0], ["Zr", "4i", 0, 0.3575, 0], ["Zr", "4j", 0, 0.1785, 0.5], ["Rh", "2c", 0.5, 0, 0.5]], "relaxed_in": "r²SCAN", "before_relaxation": {"source": "a calculated one from the Alexandria database", "space_group": "Cmmm", "cell": {"a": 4.955, "b": 15.076, "c": 3.418}, "sites": [["Zr", "2a", 0, 0, 0], ["Zr", "4i", 0, 0.354, 0], ["Zr", "4j", 0, 0.1768, 0.5], ["Rh", "2c", 0.5, 0, 0.5]]}}, "notes_on_the_results": {"notes": ["Another structure of this formula, one from Alexandria in space group P4/mmm, lies 17 meV per atom below the crystal. That structure has a formation energy of −0.264 eV per atom and 21.3 Å³ per atom, and is listed with 6 atoms in its primitive cell. On its own mesh of k-points, that structure's gap is zero in r²SCAN.", "No lower state came from starting with parallel or opposed spins."]}, "run_times": {"relaxation_and_ground_state": ["The learned potential PET-MAD, first guess at the structure, which DFT may not use (6 atoms): 16 s on 4 vCPUs (AMD EPYC).", "r²SCAN single point, 19 runs: from 13 s (6 atoms, 288 k-points, light settings) to 78 s (12 atoms, 144 k-points, spin-polarised, light settings) on 4 vCPUs (Intel Xeon), summing to 8.9 min.", "r²SCAN single point, 2 runs (12 atoms, 144 k-points, spin-polarised, light settings): 13 to 17 s each on 16 vCPUs (Intel Xeon).", "r²SCAN relaxation (6 atoms, 288 k-points, 6 steps): 35 s on 4 vCPUs (Intel Xeon).", "r²SCAN single point with band energies (6 atoms, 336 k-points, bands at 310 k-points): 13 s on 16 vCPUs (Intel Xeon).", "Together these used 51 vCPU-minutes."]}}